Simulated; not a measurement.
{"formula": "ZnS", "space_group": "F-43m", "property": "a dopant's or impurity's charge states, levels and formation energy", "of": {"defect": "F on S's site"}, "series": ["Guests on S's site in ZnS (F-43m)", "F on S's site in different crystals"], "results": {"r²SCAN": {"method": {"name": "r²SCAN supercell at one k-point, searched from several starting structures in PBEsol, corrected for its size, and set against HSE06's band edges, with the energies of the states that are stable or nearly so from a larger supercell of 128 atoms", "program": "VASP 6.6.1 for the supercells and the alignment of the band edges, and our DFT code for the host's permittivities, gap in HSE06 and competing phases, with our own scripts for the search, the relaxations and the size correction", "known_error": "As it's run here, 16 levels of single donors were 0.12 eV from measured ones on average, or 39% of their mean depth. It gave no value for 4 more, which may be the harder ones. The tests of the method as it's run here weren't blind: the calculation, and our rules for which values count, were refined after results on those cases had been seen, though nothing was fitted to them. With earlier builds and no larger supercell, a blind test missed our pass mark on 20 donors, whose depths were 0.15 eV from measured ones on average (75% of the mean depth). Formation energies were checked only for 8 interstitial 3d metals in Si, and were 0.43 eV (16%) from measured ones on average, and mostly too low.", "formation_energies": "They are VASP's, all raised by 0.04 eV, which is our DFT code's difference from it on single points at a charge of +1, each with its own elements. That is because VASP's PAW files here are lighter."}, "values": {"host_band_gap_in_HSE06_eV": 3.38, "stable_charges": [1, -1], "transition_levels": [{"charges": "+1/-1", "above_valence_band_eV": 2.54}], "formation_energy_with_fermi_level_at_valence_band_top_eV": {"+1": -0.66, "-1": 4.43}, "formation_energy_with_fermi_level_in_mid_gap_eV": 1.03, "growth_for_these_energies": {"favours_the_defect": "most", "chemical_potentials_from_elements_at_0_K_eV": {"F": -3.9, "S": -1.97}, "in_equilibrium_with": ["elemental Zn", "solid ZnF₂ from the Materials Project"]}}, "bader_charges": {"method": "Bader's partition of r²SCAN's density in our DFT code, on VASP's structures and spins, in units of e. They are usually much smaller than formal charges.", "by_the_cell's_charge": {"+1": {"guest": -0.79, "atom_that_it_replaces": -0.97, "nearest_neighbours": [{"element": "Zn", "count": 2, "mean_charge": 1.09, "in_the_perfect_crystal": 0.97}]}, "−1": {"atom_that_it_replaces": -0.97, "nearest_neighbours": [{"element": "Zn", "count": 2, "mean_charge": 1.07, "in_the_perfect_crystal": 0.97}]}}}, "second_code": {"method": "Our DFT code repeated the stable states in r²SCAN as single points on VASP's structures and spins, with its own PAW files and its own energies of the elements. It then searched each for a lower electronic state, with the spin free and the atoms held. The structures, the band edges, any change in a larger supercell and any hydrogen-like estimate are taken from the first calculation, so those aren't checked.", "levels_above_valence_band": {"(+1/−1)": {"VASP_eV": 2.54, "dft_eV": 2.54, "difference_as_percent_of_the_gap": 0.0}}, "formation_energy_from_the_elements_in_mid_gap": {"dft_eV": -0.9, "difference_as_percent": 4.3}, "search_by_charge": {"+1": "It found no state more than 0.05 eV lower.", "−1": "It found no state more than 0.05 eV lower."}}, "g0w0": {"method": "Our DFT code ran G₀W₀ from r²SCAN, without spin–orbit coupling, on the host's own cell, with a k-mesh of 4×4×4, and on the defect's closed shells, with the supercell's 54 sites and one k-point. A closed shell's quasiparticle gives the level with the atoms held, and our own code corrects that for the cell's size, taking its charge as a point. VASP's energy of the relaxation that follows is added where an electron leaves, and subtracted where one arrives. A level that takes several electrons at once is the mean of its steps. These levels weren't converged in the cell's size or checked against measurements, and a d or f level can depend strongly on the functional from which G₀W₀ starts.", "host's_gap_eV": 3.77, "levels": {"(+1/−1)": {"r²SCAN's_level_as_percent_of_HSE06's_gap": 75, "G₀W₀'s_level_above_its_valence_band_eV": 2.9, "as_percent_of_its_gap": 77, "steps": [{"from_charge": 1, "to_charge": 0, "G₀W₀'s_level_with_the_atoms_held_eV": 4.01, "r²SCAN's_relaxation_energy_eV": 0.73, "change_in_a_larger_supercell_eV": -0.03}, {"from_charge": -1, "to_charge": 0, "G₀W₀'s_level_with_the_atoms_held_eV": 1.77, "r²SCAN's_relaxation_energy_eV": 0.79, "change_in_a_larger_supercell_eV": -0.02}]}}}}, "HSE06": {"method": {"name": "HSE06 supercell at one k-point, with the atoms relaxed from where r²SCAN left them after a search in PBEsol, and corrected for its size, with r²SCAN's changes of energy in a larger supercell of 128 atoms", "program": "Our DFT code, after the semilocal runs in VASP 6.6.1, with our own scripts for the search, the relaxations and the size correction", "known_error": "As it's run here, 19 levels of single donors were 0.10 eV from measured ones on average, or 32% of their mean depth. It gave no value for 1 more, which may be the harder ones. The tests of the method as it's run here weren't blind: the calculation, and our rules for which values count, were refined after results on those cases had been seen, though nothing was fitted to them. With an earlier build of VASP, no larger supercell and the atoms held, a blind test missed our pass mark on 20 donors, whose depths were 0.13 eV from measured ones on average (59% of the mean depth)."}, "values": {"host_band_gap_eV": 3.38, "stable_charges": [1, -1], "transition_levels": [{"charges": "+1/-1", "above_valence_band_eV": 2.64, "below_conduction_band_eV": 0.74}]}}, "DD-RSH-CAM": {"method": {"name": "DD-RSH-CAM supercell at one k-point, with the atoms relaxed from where r²SCAN left them after a search in PBEsol, and corrected for its size, with r²SCAN's changes of energy in a larger supercell of 128 atoms", "program": "Our DFT code, after the semilocal runs in VASP 6.6.1, with our own scripts for the search, the relaxations and the size correction", "known_error": "As it's run here, 20 levels of single donors were 0.15 eV from measured ones on average, or 50% of their mean depth, and mostly too deep. The tests of the method as it's run here weren't blind: the calculation, and our rules for which values count, were refined after results on those cases had been seen, though nothing was fitted to them. With an earlier build of VASP, no larger supercell and the atoms held, a blind test missed our pass mark on 17 donors, whose depths were 0.19 eV from measured ones on average (79% of the mean depth)."}, "values": {"host_band_gap_eV": 4.09, "stable_charges": [1, -1], "transition_levels": [{"charges": "+1/-1", "above_valence_band_eV": 3.06, "below_conduction_band_eV": 1.03}]}}}, "formation_energy_from_the_elements_in_mid_gap": {"about": "The guest comes from its element at 0 K, and any atom that it replaces returns to its own, so no compound limits their chemical potentials. The Fermi level is in the middle of HSE06's gap, and each method has its own lowest charge there. The elements have r²SCAN's structures and magnetic orders in each method, but for weak moments and moves worth under 0.05 eV, and any change that r²SCAN found in a larger supercell is added in each. Unless it's noted otherwise, the r²SCAN and rev-vdW-DF2 values are VASP's, shifted by our DFT code's difference from it on single points in r²SCAN. The HSE06 value comes from the same code and supercells as its levels, with no dispersion forces. The rev-vdW-DF2 value comes from single points in VASP on r²SCAN's structures and spins, at each charge within 0.5 eV of the lowest in r²SCAN. HSE06's and rev-vdW-DF2's formation energies haven't been checked against measurements.", "r²SCAN": {"program": "VASP, shifted towards our DFT code", "charge": 1, "energy_eV": -0.9}, "HSE06": {"program": "our DFT code", "charge": 1, "energy_eV": -0.95, "by_charge_with_fermi_level_at_valence_band_top_eV": {"+1": -2.64, "−1": 2.63}}, "rev-vdW-DF2": {"program": "VASP, shifted towards our DFT code", "charge": 1, "energy_eV": -0.86}, "agreement": {"on_the_sign": "they agree", "spread_eV": 0.09, "spread_as_percent_of_the_mean_size": 10}}, "explaining_quantities": {"about": "These are for the first supercell, and the charges that came out stable, except those whose energy is only an estimate. Each functional relaxes from the last one's structure, and stops once it's predicted to gain under 8 meV more (16 in r²SCAN, after its first step), so distances may be a few hundredths of an Å off its own minimum, or still the last one's. One k-point can split bonds that should be equal, by as much as 6% for a soft centre in a narrow gap, and so a splitting of that size doesn't show a real distortion. A guest's move off its site may be false too. Orbitals are Kohn–Sham ones at the supercell's one k-point, which misses the band edges, and count from that functional's own valence-band top with no correction for the cell's charge, so they aren't transition levels. The nearest atoms needn't all be bonded.", "host_band_edges_on_r²SCAN's_structure_with_the_mean_potentials_aligned": {"r²SCAN": {"valence_band_top_eV": 0.0, "conduction_band_bottom_eV": 2.71}, "HSE06": {"valence_band_top_eV": -0.45, "conduction_band_bottom_eV": 2.92}}, "host_static_permittivity_in_r²SCAN_principal_values": [8.5, 8.5, 8.5], "r²SCAN": {"moments_and_shares": "within VASP's atomic spheres", "nearest_atoms_of_the_replaced_atom_Å": {"Zn": [2.33, 2.33, 2.34, 2.34]}, "by_charge": {"+1": {"no_atom_moved_in_this_functional": true, "nearest_atoms_Å": {"Zn": [2.05, 2.05, 3.05, 3.11]}, "guest_off_its_site_Å": 0.47, "largest_move_of_a_host_atom_Å": 0.46, "the_cell's_moment_μB": 0, "highest_filled_orbital": {"eV": -0.16, "percent_on_the_guest": 0}, "lowest_empty_orbital": {"eV": 3.19, "percent_on_the_guest": 4}}, "-1": {"no_atom_moved_in_this_functional": true, "nearest_atoms_Å": {"Zn": [1.98, 1.98, 2.75, 2.82]}, "guest_off_its_site_Å": 1.16, "largest_move_of_a_host_atom_Å": 0.67, "the_cell's_moment_μB": 0, "highest_filled_orbital": {"eV": 1.12, "percent_on_the_guest": 8}, "lowest_empty_orbital": {"eV": 3.62, "percent_on_the_guest": 1}}}}, "HSE06": {"moments_and_shares": "Hirshfeld's and Voronoi's, in our DFT code", "nearest_atoms_of_the_replaced_atom_Å": {"Zn": [2.33, 2.33, 2.34, 2.34]}, "by_charge": {"+1": {"nearest_atoms_Å": {"Zn": [2.04, 2.04, 3.0, 3.06]}, "guest_off_its_site_Å": 0.45, "largest_move_of_a_host_atom_Å": 0.42, "the_cell's_moment_μB": 0, "highest_filled_orbital": {"eV": -0.2, "percent_on_the_guest": 0}, "lowest_empty_orbital": {"eV": 3.88, "percent_on_the_guest": 12}}, "-1": {"nearest_atoms_Å": {"Zn": [1.97, 1.97, 2.77, 2.83]}, "guest_off_its_site_Å": 1.18, "largest_move_of_a_host_atom_Å": 0.67, "the_cell's_moment_μB": 0, "highest_filled_orbital": {"eV": 1.31, "percent_on_the_guest": 7}, "lowest_empty_orbital": {"eV": 4.33, "percent_on_the_guest": 1}}}}, "DD-RSH-CAM": {"moments_and_shares": "Hirshfeld's and Voronoi's, in our DFT code", "nearest_atoms_of_the_replaced_atom_Å": {"Zn": [2.33, 2.33, 2.34, 2.34]}, "by_charge": {"+1": {"nearest_atoms_Å": {"Zn": [2.01, 2.01, 2.92, 2.96]}, "guest_off_its_site_Å": 0.41, "largest_move_of_a_host_atom_Å": 0.36, "the_cell's_moment_μB": 0, "highest_filled_orbital": {"eV": -0.2, "percent_on_the_guest": 0}, "lowest_empty_orbital": {"eV": 4.44, "percent_on_the_guest": 14}}, "-1": {"nearest_atoms_Å": {"Zn": [1.92, 1.92, 2.76, 2.82]}, "guest_off_its_site_Å": 1.21, "largest_move_of_a_host_atom_Å": 0.64, "the_cell's_moment_μB": 0, "highest_filled_orbital": {"eV": 1.58, "percent_on_the_guest": 7}, "lowest_empty_orbital": {"eV": 5.07, "percent_on_the_guest": 2}}}}}, "structure": {"host": {"relaxed_in": "r²SCAN", "relaxed_by": "our DFT code", "cell": {"a": 5.39}, "sites": [["Zn", "4a", 0, 0, 0], ["S", "4c", 0.25, 0.25, 0.25]], "starting_structure": "a measured one from the Crystallography Open Database"}, "defect_in_r²SCAN": {"supercell_vectors_Å": [[-8.085, 0.0, 8.085], [0.0, 8.085, 8.085], [-8.085, 8.085, 0.0]], "the_16_nearest_atoms_from_the_guest_by_charge_Å": {"+1": [["Zn", 1.28, -0.92, 1.31], ["Zn", -1.31, -0.92, -1.28], ["Zn", 1.58, 2.07, -1.58], ["Zn", -1.63, 2.09, 1.63], ["S", 2.66, -2.23, -0.02], ["S", 0.01, -2.23, -2.66], ["S", -0.05, -2.22, 2.69], ["S", -2.7, -2.22, 0.05], ["S", 2.63, 0.44, 2.66], ["S", -2.67, 0.44, -2.63], ["S", 2.68, 0.44, -2.69], ["S", -2.73, 0.45, 2.72], ["Zn", 1.34, -3.61, -1.34], ["Zn", -1.38, -3.61, 1.37], ["S", 2.7, 3.18, 0.04], ["S", -0.05, 3.18, -2.7]], "-1": [["Zn", 1.34, -0.35, 1.41], ["Zn", -1.42, -0.34, -1.34], ["Zn", 0.83, 2.48, -0.84], ["Zn", -0.93, 2.5, 0.93], ["S", -0.03, -1.59, -2.71], ["S", 2.71, -1.59, 0.02], ["S", -2.78, -1.58, 0.06], ["S", -0.06, -1.58, 2.78], ["Zn", 1.32, -2.89, -1.32], ["Zn", -1.4, -2.89, 1.4], ["S", 2.52, 1.26, -2.53], ["S", -2.62, 1.27, 2.61], ["S", 2.61, 1.13, 2.69], ["S", -2.7, 1.13, -2.62], ["Zn", 3.94, -0.13, -1.34], ["Zn", 1.33, -0.13, -3.94]]}}}, "notes": {"on all the methods": ["Charges from +1 to −1 were calculated, in a supercell of 54 atoms whose images lie 11.4 Å apart. There, at one mean-value k-point, away from Γ, VASP relaxed 35 defect structures with PBEsol, and then, with r²SCAN, the best at each charge that the defect held. A relaxation stops, often at its first step in the second functional, once it is predicted to gain under 4 meV more in the first or 8 meV in the second (16 after its first step), and that gain is counted. One that runs out of steps may have up to 50 meV left. The size correction (after Kumagai and Oba) uses a static permittivity of 8.5. Of the structures in PBEsol, 20 began from random distortions, at charges of +1, 0 and −1. Where PBEsol left other forms near the best there, the lowest few were relaxed in r²SCAN too. Last, three in PBEsol began from the best structure of a nearby charge. That stage found no clearly lower state that is counted.", "Only the nearest neighbours are listed, so longer bonds may be left out.", "Every value leaves out spin–orbit coupling, which in r²SCAN narrows the host's gap by 0.02 eV (1%).", "The host was relaxed with its symmetry kept. On a coarser k-mesh that both codes took, VASP's gap with the supercell's PAW files differs from our DFT code's in HSE06 by −0.023 eV (−0.7%), and in DD-RSH-CAM by −0.018 eV (−0.4%).", "DD-RSH-CAM's share of exact exchange comes from the electronic permittivity in r²SCAN, and wasn't made self-consistent. Fitted to the screening in the random-phase approximation on r²SCAN's bands, its inverse range is 1.30 Å⁻¹.", "The search can still miss a lower structure. In 91 settled defects of a random sample, twelve further random starting structures at each charge that they held lowered the least energy at some Fermi level by over 0.1 eV in 11, in r²SCAN's first supercell. The median of those falls was 0.4 eV (17% of the gap), and the largest 1.9 eV. Counting unstable charges too, 27 of 424 states fell by over 0.1 eV. This record's values include no such further random structures.", "To scale any error here, 0.1 eV is 3% of this crystal's gap in HSE06. The tests and other runs of ours that the methods' notes cite mostly used earlier builds of the programs."], "on r²SCAN": ["Aligned by the mean electrostatic potential, HSE06's valence-band top lies 0.45 eV below r²SCAN's, and its conduction-band bottom 0.21 eV above r²SCAN's, whose gap is 2.71 eV with the supercell's settings. Unless it is said below, a deep level stays put while those edges move, so its depth changes by that edge's shift.", "With r²SCAN, VASP also relaxed the states that are stable or nearly so in a larger supercell, of 128 atoms whose images lie 15.2 Å apart, and corrected them likewise. That changed their energies by +0.03 eV at +1, +0.01 eV at 0, +0.05 eV at 0 with the electron trapped and −0.01 eV at −1. The results include those changes, while the structures and the relaxation that follows a capture are the first cell's. Any other charge takes the change of the nearest one that was repeated without a trapped carrier. Counting from the valence-band top, the first cell alone gave (+1/−1) at 2.56 eV.", "The level (+1/−1) takes more than one electron at once (negative U), and there the charge 0 lies 0.11 eV higher with its electron self-trapped (and its self-interaction taken out).", "At a charge of +1, it has 2 Zn at 2.05 Å, where S had 4 Zn at 2.33 Å (of which 2 Zn are now 3.05 to 3.11 Å away), and lies 0.5 Å off the site. At a charge of −1, it has 2 Zn at 1.98 Å, where S had 4 Zn at 2.33 Å (of which 2 Zn are now 2.75 to 2.82 Å away), and lies 1.2 Å off the site.", "The following capture's numbers are only for information, and aren't settled, since one of its two states is never stable. At a charge of 0 the defect can capture a hole from the valence-band top, which frees 2.65 eV. The atoms then move, by 6.9 amu^½ Å in mass-weighted distance, and give 0.91 eV to phonons, so the emission peaks at 1.74 eV. Of that relaxation, 0.17 eV is the correction for the cell's size, mostly for the ions' polarisation beyond it. The motion and its forces are only those within the cell. By the forces that set off that motion, the phonons' mean energy is 24 meV, and so the Huang–Rhys factor is 39. That makes the band 0.35 eV wide at half its height in the cold, and 0.53 eV at 300 K. The two states' parabolas cross 0.83 eV up, which is the classical barrier to capture without light. Any error in HSE06's gap passes into these energies. This capture is at the level (+1/0), 2.65 eV above the valence-band top and 0.72 eV below the conduction-band bottom. That isn't among the levels above, since the state at a charge of 0 misses being stable by 0.11 eV where it comes nearest. In that state the electron traps itself. 30% of its orbital is on one Zn, with 10% on another Zn, 7% on one F and 13% in all on two S nearby. The first Zn's 3 bonds to S, of 2.26 Å, lengthen by between 0.09 and 0.13 Å. The Zn moves 0.59 Å relative to those neighbours.", "With the Fermi level at the valence-band top, the formation energy is 2.00 eV at a charge of 0. By these runs that charge is never stable.", "F₂ is taken as no richer than at 1000 K and 1 bar, and all else is at 0 K. With the Fermi level less than 0.66 eV above the valence-band top its energy is below zero, so it would form until it had pushed the Fermi level back.", "HSE06 often makes so wide a gap too narrow, by a few tenths of an eV or, in the widest, by over 2 eV, so levels may lie further from one edge or both than is given, and one just inside the true gap may be missed. The edges' error also passes into the formation energies of charged states, and of those with a shallow or localised carrier.", "The chemical potentials rest on energies at 0 K in r²SCAN, by our DFT code, of the elements, the host and any competing phases, each relaxed within its symmetry and searched for lower magnetic states in small cells. Those phases were picked from lists of known and predicted crystals by earlier calculations and learned potentials' estimates, so one may have been missed. Unmeasured cells that seem to be only the host with a little of the guest weren't counted."], "on HSE06": ["Our DFT code then relaxed the perfect cell and four of the defect's structures in HSE06, on the same lattice. The perfect cell's atoms hardly moved. The valence-band top is the perfect cell's highest level, moved by HSE06's step from its k-point to the true top, and the gap of 3.4 eV is HSE06's by our DFT code.", "At each structure's end our DFT code searched for a lower electronic state, with the net spin free. The atoms were held in that search, so it can miss a state that is lower only once they have moved. For the states that count it found none more than 0.03 eV lower.", "With r²SCAN, VASP also relaxed the states that are stable or nearly so in a larger supercell, of 128 atoms whose images lie 15.2 Å apart, and corrected them likewise. That changed their energies by +0.03 eV at +1, +0.05 eV at 0 and −0.01 eV at −1. HSE06 wasn't run in that cell, and its energies at those charges are given the same changes. Any other charge takes the change of the nearest one that was repeated without a trapped carrier. Where its own electron is spread and not trapped, that state takes the change of the one without it.", "As the Fermi level rises through the gap, the defect's charge goes from +1 to −1. (+1/−1) lies 2.64 eV above the valence-band top and 0.74 eV below the conduction-band bottom. It takes more than one electron at once (negative U), and there the charge 0 lies 0.33 eV higher.", "Counting from the valence-band top, the study from r²SCAN's energies, in the same gap, has (+1/−1) at 2.54 eV.", "At a charge of +1, it has 2 Zn at 2.04 Å, where S had 4 Zn at 2.33 Å (of which 2 Zn are now 3.00 to 3.06 Å away), and lies 0.4 Å off the site. At a charge of −1, it has 2 Zn at 1.97 Å, where S had 4 Zn at 2.33 Å (of which 2 Zn are now 2.77 to 2.83 Å away), and lies 1.2 Å off the site.", "The defect's own relaxation in HSE06 gained 0.01 eV at +1, 0.03 eV at 0 and 0.01 eV at −1.", "The following capture's numbers are only for information, and aren't settled, since one of its two states isn't counted as stable. At a charge of −1 the defect can capture a hole from the valence-band top, which frees 2.30 eV. Of that relaxation, 0.12 eV is the correction for the cell's size, mostly for the ions' polarisation beyond it. The motion and its forces are only those within the cell. By the forces that set off that motion, the phonons' mean energy is 25 meV, and so the Huang–Rhys factor is 37. That makes the band 0.36 eV wide at half its height in the cold, and 0.54 eV at 300 K. The two states' parabolas cross 0.50 eV up, which is the classical barrier to capture without light. Any error in HSE06's gap passes into these energies. This capture is at the level (0/−1), 2.30 eV above the valence-band top and 1.07 eV below the conduction-band bottom. That isn't among the levels above, since the state at a charge of 0 misses being stable by 0.33 eV where it comes nearest. In that state, with one unpaired electron and 50% of the atoms' spin on two Zn, it has 2 Zn at 2.04 Å, where S had 4 Zn at 2.33 Å (of which 2 Zn are now 2.63 Å away), and lies 0.7 Å off the site.", "HSE06 often makes so wide a gap too narrow, by a few tenths of an eV or, in the widest, by over 2 eV, so levels may lie further from one edge or both than is given, and one just inside the true gap may be missed."], "on DD-RSH-CAM": ["Our DFT code then relaxed the perfect cell and four of the defect's structures in DD-RSH-CAM, on the same lattice. The perfect cell's atoms hardly moved. The valence-band top is the perfect cell's highest level, moved by DD-RSH-CAM's step from its k-point to the true top, and the gap of 4.1 eV is DD-RSH-CAM's by our DFT code. DD-RSH-CAM's share of exact exchange falls from 100% at short range to 18% at long range, which is the inverse of the crystal's electronic permittivity, and is half way between at 0.4 Å.", "At each structure's end our DFT code searched for a lower electronic state, with the net spin free. The atoms were held in that search, so it can miss a state that is lower only once they have moved. For the states that count it found none more than 0.03 eV lower.", "With r²SCAN, VASP also relaxed the states that are stable or nearly so in a larger supercell, of 128 atoms whose images lie 15.2 Å apart, and corrected them likewise. That changed their energies by +0.03 eV at +1, +0.05 eV at 0 and −0.01 eV at −1. DD-RSH-CAM wasn't run in that cell, and its energies at those charges are given the same changes. Any other charge takes the change of the nearest one that was repeated without a trapped carrier. Where its own electron is spread and not trapped, that state takes the change of the one without it.", "As the Fermi level rises through the gap, the defect's charge goes from +1 to −1. (+1/−1) lies 3.06 eV above the valence-band top and 1.03 eV below the conduction-band bottom. It takes more than one electron at once (negative U), and there the charge 0 lies 0.27 eV higher.", "Counting from the valence-band top, the study from r²SCAN's energies, in HSE06's gap of 3.4 eV, has (+1/−1) at 2.54 eV. That puts (+1/−1) 0.83 eV below HSE06's conduction-band bottom.", "At a charge of +1, it has 2 Zn at 2.01 Å, where S had 4 Zn at 2.33 Å (of which 2 Zn are now 2.92 to 2.96 Å away), and lies 0.4 Å off the site. At a charge of −1, it has 2 Zn at 1.92 Å, where S had 4 Zn at 2.33 Å (of which 2 Zn are now 2.76 to 2.82 Å away), and lies 1.2 Å off the site.", "The defect's own relaxation in DD-RSH-CAM gained 0.05 eV at +1, 0.06 eV at 0 and 0.04 eV at −1.", "The following capture's numbers are only for information, and aren't settled, since one of its two states isn't counted as stable. At a charge of −1 the defect can capture a hole from the valence-band top, which frees 2.79 eV. The atoms then move, by 5.4 amu^½ Å in mass-weighted distance, and give 0.93 eV to phonons, so the emission peaks at 1.86 eV. Of that relaxation, 0.13 eV is the correction for the cell's size, mostly for the ions' polarisation beyond it. The motion and its forces are only those within the cell. By the forces that set off that motion, the phonons' mean energy is 26 meV, and so the Huang–Rhys factor is 35. That makes the band 0.37 eV wide at half its height in the cold, and 0.54 eV at 300 K. The two states' parabolas cross 0.93 eV up, which is the classical barrier to capture without light. Any error in DD-RSH-CAM's gap passes into these energies. This capture is at the level (0/−1), 2.79 eV above the valence-band top and 1.30 eV below the conduction-band bottom. That isn't among the levels above, since the state at a charge of 0 misses being stable by 0.27 eV where it comes nearest. In that state, with one unpaired electron and 48% of the atoms' spin on two Zn, it has 2 Zn at 2.01 Å, where S had 4 Zn at 2.33 Å (of which 2 Zn are now 2.55 Å away), and lies 0.6 Å off the site."]}, "run_times": ["HSE06 single point, with a search for lower states, in our DFT code, 2 runs (54 atoms): 233 to 292 s each on 8 vCPUs (AMD EPYC).", "HSE06 relaxation, with a search for lower states, in our DFT code, 5 runs (54 atoms): 100 to 557 s each on 8 vCPUs (AMD EPYC).", "HSE06 band edges of the host in our DFT code (2 atoms): 8 s on 16 vCPUs (AMD EPYC).", "DD-RSH-CAM single point, with a search for lower states, in our DFT code, 2 runs (54 atoms): 653 to 919 s each on 8 vCPUs (Intel Xeon).", "DD-RSH-CAM relaxation, with a search for lower states, in our DFT code, 5 runs (54 atoms): 166 to 1,445 s each on 8 vCPUs (AMD EPYC, Intel Xeon).", "DD-RSH-CAM band edges of the host in our DFT code (2 atoms): 11 s on 16 vCPUs (AMD EPYC).", "HSE06 single point of a reference in our DFT code, 2 runs (2 to 32 atoms): 5 to 114 s each on 8 vCPUs (AMD EPYC).", "r²SCAN single point, with a search for lower states, in our DFT code, 3 runs (54 atoms): 39 to 50 s each on 8 vCPUs (AMD EPYC).", "r²SCAN single point of a reference in our DFT code, 2 runs (2 to 32 atoms): 5 to 18 s each on 8 vCPUs (AMD EPYC, Intel Xeon).", "G₀W₀ of the host in our DFT code (2 atoms): 6 s on 16 vCPUs (AMD EPYC).", "G₀W₀ of a doped supercell in our DFT code, 2 runs (54 atoms): 55 to 133 s each on 16 vCPUs (AMD EPYC)."]}